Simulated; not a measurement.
{"formula": "Sr3Ir4In4", "space_group": "I-43m", "property": "optical response and colour of a metal", "method": {"name": "r²SCAN", "program": "dft", "known_error": "In our tests on 21 metals, its reflectance near 633 nm missed the measured one by 4 percentage points in the median, but by 19 to 28 in copper, TiN and AuAl₂, and in an earlier test by 38 in VN."}, "notes": ["The spectrum is that of independent particles, without local fields or spin–orbit coupling. The free electrons' damping isn't calculated, but taken as 0.1 eV. The transitions between bands are smeared by 0.1 eV, and their lifetimes, which would smooth peaks and dips, are left out.", "A reflectance is a flat surface's at normal incidence, and the colour is that of its mirror reflection in daylight. They and ε are means over polarisations. The film is free-standing and has that mean ε, and the sunlight is AM1.5G. The sphere is far smaller than the wavelength, and a value for a range is a mean over photon energy. The dip is the lowest clear local minimum from 390 to 750 nm, and its place is only rough.", "The lowest plasmon is taken as the first energy at which ε₁ rises through zero with an ε₂ under 2, or under 5 if that zero is sharp. The strongest peak of energy loss can lie far higher. Over 8 eV ε₁ often grazes zero, so the plasmon can be many eV wide, and another zero could have counted. Its energy hasn't been tested against measurement."], "structure": {"cell": {"a": 8.155}, "sites": [["Sr", "6b", 0, 0.5, 0.5], ["Ir", "8c", 0.1173, 0.1173, 0.1173], ["In", "8c", 0.3003, 0.3003, 0.3003]], "relaxed_in": "r²SCAN", "starting_structure": "a calculated one from the Alexandria database"}, "values": {"unscreened_plasma_energy_of_free_electrons_eV": 2.46, "lowest_plasmon_eV": 11.69, "interband_onset_eV": null, "reflectance_percent": {"450 nm": 33, "550 nm": 52, "633 nm": 54, "650 nm": 53}, "permittivity_at_633_nm": {"ε1": -2.7, "ε2": 16}, "dip_in_reflectance": {"wavelength_nm": 480, "reflectance_percent": 30}, "interband_ε2": {"0.5 eV": 62, "0.75 eV": 38, "1 eV": 27, "1.25 eV": 18, "1.5 eV": 15, "2 eV": 15, "3 eV": 10, "5 eV": 5.4}, "plasmonic_quality_−ε1/ε2_at_633_nm": 0.17, "colour_CIELAB": {"L*": 75, "a*": 1, "b*": 18, "C*": 18}, "sunlight_absorbed_by_an_opaque_piece_percent": 47, "daylight_through_a_10_nm_film_percent": 40, "absorption_of_a_small_sphere_in_water_um2_per_um3": {"400 to 700 nm": 22, "700 to 1350 nm": 8.0}, "mean_interband_ε2_from_800_to_2500_nm": 29}, "ground_state": {"method": "r²SCAN", "program": "dft", "energy_above_hull_meV_per_atom": 38, "magnetic_order": "none"}, "notes_on_the_results": {"notes": ["The mean ε₁ first rises through zero at 1.66 eV, but with an ε₂ of 14 that is too damped to count as a plasmon. The lowest zero that is sharp, or has little loss, is the plasmon at 11.69 eV.", "Up to 8 eV, the mean ε₂ of the transitions between bands has a local peak of 10 at 3.8 eV. It is already over 1 at 0.3 eV, the lowest energy that is looked at, so no onset is given. A clear window, in which it stays under 1 just above the plasmon, is looked for only where the plasmon lies under 5 eV.", "Between 0.5 and 5 eV, a small sphere of it in water absorbs with its most prominent peak at 2.41 eV, where its cross-section for each volume is 35 μm² per μm³ and ε is −1.5 + 6.7i. By 5 eV that cross-section has risen further, to 83. The sphere's plasmon needs ε₁ near −3.5 and a small ε₂."]}, "run_times": {"this_property": ["r²SCAN single point with independent-particle optics (11 atoms, 6×6×6 k-mesh, 189 bands, k·p interpolation between the k-points): 91 s on 4 vCPUs (AMD EPYC)."]}}